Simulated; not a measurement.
{"series": "Guests as interstitials at the Σ13 (510)[001] symmetric tilt boundary of Si (diamond)", "what_changes": "the guest or its charge", "about": "These values are gathered from the members' own records, and the series may have further members that aren't given here. A pair of members is compared in the methods that have both. The methods disagree on it if two put it in opposite orders, each by more than any stated margin, and it's otherwise too close to tell if one is within that margin. Signs are counted likewise. A percentage is null where the mean size is within the margin. Agreement between methods doesn't show that they're right.", "quantities": [{"quantity": "segregation energy, in eV: the guest's lowest form at the boundary less its lowest in the bulk, so negative where it's bound", "methods_and_checks": ["r²SCAN relaxations, from a learned potential's search, with the other methods as single points on those structures, scaled to their own lattices. They're at 0 K, with one guest in a small periodic cell. DD-PBE0 is the dielectric-dependent hybrid, with 8.5% of exact exchange, from r²SCAN's ε∞ of the crystal. A guest is kept to its named sort of site, in the bulk too, though it may prefer another. In our tests on 11 cases in semiconductors, twice the area moved the lowest segregation energy by 0.02 eV on average (5% of the mean size, and at most 0.15 eV). Harder searches on other potentials found a form over 0.05 eV lower, in the bulk or at the boundary, in none of 20 random cases. Too few measurements could be compared to pass or fail our segregation energies in semiconductors. The mean error of r²SCAN was 0.62 eV for 3 enthalpies in polycrystalline Si (52% of their size, with all of ours too weakly bound). The median of three of our higher-energy boundaries stood for a polycrystal."], "members": [{"member": "Cu as an interstitial, at charge 0", "note": "In DD-PBE0, in the perfect crystal, the program questioned a state or an energy (uneven_filling). In PBEsol, at the boundary, an electron or hole lies mostly in the host's states and not at the guest, so the energy depends on the cell's size and k-points.", "r²SCAN": -0.53, "HSE06": -0.46, "DD-PBE0": -0.46, "PBEsol": -0.41}, {"member": "Cu as an interstitial, at charge +1", "r²SCAN": -0.5, "HSE06": -0.4, "DD-PBE0": -0.43, "PBEsol": -0.39}, {"member": "As as an interstitial, at charge 0", "r²SCAN": -2.24, "HSE06": -2.26, "DD-PBE0": -2.1, "PBEsol": -1.89}], "agreement": {"margin": 0.05, "all methods": {"on_each_member's_sign": {"agree": 3, "disagree": 0}, "on_each_pair's_order": {"agree": 2, "disagree": 0, "too_close_to_tell": 1}}, "HSE06 against r²SCAN": {"on_each_member's_sign": {"agree": 3, "disagree": 0}, "on_each_pair's_order": {"agree": 2, "disagree": 0, "too_close_to_tell": 1}, "mean_difference": 0.05, "mean_absolute_difference_as_percent_of_the_mean_size": 5.8, "mean_absolute_difference_in_changes_between_members_as_percent_of_their_mean_size": 6.9}, "DD-PBE0 against r²SCAN": {"on_each_member's_sign": {"agree": 3, "disagree": 0}, "on_each_pair's_order": {"agree": 2, "disagree": 0, "too_close_to_tell": 1}, "mean_difference": 0.0933, "mean_absolute_difference_as_percent_of_the_mean_size": 8.6, "mean_absolute_difference_in_changes_between_members_as_percent_of_their_mean_size": 4.0}, "PBEsol against r²SCAN": {"on_each_member's_sign": {"agree": 3, "disagree": 0}, "on_each_pair's_order": {"agree": 2, "disagree": 0, "too_close_to_tell": 1}, "mean_difference": 0.193, "mean_absolute_difference_as_percent_of_the_mean_size": 17.7, "mean_absolute_difference_in_changes_between_members_as_percent_of_their_mean_size": 13.8}}}]}